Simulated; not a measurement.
{"formula": "Rb2AgAlSb2", "space_group": "Ibam", "property": "band gap", "method": {"name": "HSE06, without phonons or spin–orbit coupling, but for the values that name the coupling", "program": "dft", "known_error": "In our tests on 80 compounds of Cu or Ag, HSE06 missed the measured gap by 0.35 eV on average, and was usually too narrow."}, "notes": ["The change that spin–orbit coupling makes to the gap is from HSE06 made self-consistent with it.", "Coordinates of k are in the reciprocal axes of the conventional cell."], "values": {"band_gap_eV": 0.8, "gap_type": "indirect", "valence_top_at": "zone-boundary point k = (0, 1, 0)", "conduction_bottom_at": "Γ", "least_direct_gap_eV": 0.84, "least_direct_gap_at": "Γ", "band_gap_with_spin_orbit_eV": 0.68, "gap_type_with_spin_orbit": "indirect, but nearly direct", "least_direct_gap_with_spin_orbit_eV": 0.7}, "structure": {"cell": {"a": 6.734, "b": 16.669, "c": 6.697}, "sites": [["Rb", "8j", 0.2245, 0.172, 0], ["Ag", "4a", 0, 0, 0.25], ["Al", "4b", 0.5, 0, 0.25], ["Sb", "8j", 0.2225, 0.4061, 0]], "relaxed_in": "r²SCAN+rVV10", "starting_structure": "a calculated one from the Alexandria database"}, "ground_state": {"method": "r²SCAN+rVV10", "program": "dft", "energy_above_hull_meV_per_atom": 5, "band_gap_eV": 0.49, "band_gap_with_spin_orbit_eV": 0.39, "magnetic_order": "none"}, "run_times": {"this_property": ["HSE06 single point with band energies, 2 runs (12 atoms): 9 s (9 k-points, bands at 1 k-point) and 16 s (48 k-points, bands at 2 k-points) on 16 vCPUs.", "HSE06+SOC single point with band energies (12 atoms, 9 k-points, bands at 1 k-point): 80 s on 16 vCPUs (Intel Xeon).", "Together these used 28 vCPU-minutes."]}}